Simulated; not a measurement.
{"formula": "Ti5Zn2", "space_group": "C2/m", "property": "orbital make-up of the electronic states", "method": {"name": "r²SCAN, with Löwdin's projections of the states", "program": "our DFT code", "known_error": "In our tests on 61 crystals, our DFT code and VASP agreed within 0.05 eV on a centre and 1 point on a share nine times in ten, but another choice of orbitals often changes a share by 10 to 60% of itself, and typically moves a centre by 0.1 eV, or by 0.3 for an early metal's d and 0.7 for a metal's p."}, "notes": ["Our DFT code projects the states on free atoms' orbitals, made orthogonal by Löwdin's method, and our own script averages over energy, so counts and shares are approximate.", "A shell's centre is the mean energy of the middle 80% of its filled states, over all its element's atoms, and its marks are the means around their 10% and 90% points. Its count includes its share of the bonds, so a formally empty shell has one too.", "In our tests against measurement (in arXiv:1505.05245 and arXiv:2007.11150), r²SCAN put the d states of Zn and Cd 1.6 to 3.2 eV too high.", "Energies are from the Fermi level, and states are counted down to −17 eV. A shell may have gaps between its marks, so its centre is a mean and needn't be a level. Weight in a distant band can pull a mark far out, and the centre too.", "Densities of states are of both spins, and are converged to about 5%, except beside narrow peaks and in dips. Those at the Fermi level are averaged over about 0.1 eV, so beside a steep edge they take in its tail.", "The rest of the states lies in shells that aren't named, such as most elements' outer s, or in no orbital, as between the atoms. Most metals' empty p shells aren't projected on, so their neighbours' counts and shares take in part of that weight."], "caution": "The crystal's structure or ground state is in some doubt; see the notes after the results.", "values": {"filled_shells": {"Ti 3d": {"electrons_per_atom": 3.0, "centre_eV": -1.23, "lower_mark_eV": -3.1, "upper_mark_eV": -0.3}, "Zn 3d": {"electrons_per_atom": 9.9, "centre_eV": -7.26, "lower_mark_eV": -7.4, "upper_mark_eV": -7.1}}, "states_at_the_fermi_level_per_eV_per_atom": 0.83, "mean_states_per_eV_per_atom_in_ranges_from_the_fermi_level": {"−1.5 to 0 eV": 1.17, "−0.3 to 0 eV": 0.96, "0 to 0.3 eV": 1.0, "0 to 1.5 eV": 1.22}, "shares_at_the_fermi_level_percent": {"Ti 3d": 80, "Zn 3d": 1, "the rest": 19}, "states_at_the_fermi_level_per_eV_per_atom_of_its_element": {"Ti 3d": 0.94, "Zn 3d": 0.016}}, "structure": {"cell": {"a": 10.985, "b": 3, "c": 7.122, "beta": 103.42}, "sites": [["Ti", "2a", 0, 0, 0], ["Ti", "4i", 0.1385, 0, 0.44], ["Ti", "4i", 0.279, 0, 0.8426], ["Zn", "4i", 0.4319, 0, 0.2696]], "relaxed_in": "r²SCAN", "starting_structure": "a calculated one from the Alexandria database"}, "ground_state": {"method": "r²SCAN", "program": "our DFT code", "energy_above_hull_meV_per_atom": 48, "magnetic_order": "ferrimagnetic", "kind_of_order_is_decided_in_this_method": false}, "notes_on_the_results": {"notes": ["Within 1.5 eV of the Fermi level the density of states, per eV and atom and averaged over about 0.1 eV, is highest (1.84) at +1.20 eV. Within 1.5 eV of the Fermi level it is lowest (0.83) at the Fermi level.", "The remaining notes are on the crystal's structure and ground state.", "The magnetic order is undecided, since the lowest states are too close to rank with confidence. DFT often gives a metal weak moments that the real one lacks, so this one's may not be real.", "In its magnetic order, a distortion strains the crystal by up to 0.5% and shifts atoms by up to 0.01 Å, which is averaged out in the structure that is given."]}, "run_times": {"this_property": ["Our DFT code, r²SCAN single point with density of states (14 atoms, 245 k-points, 1,440-point k-mesh for the density of states, spin-polarised): 9.1 min on 16 vCPUs (AMD EPYC)."]}}